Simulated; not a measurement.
{"formula": "Cu2MgSiS4", "space_group": "Pmn2_1", "property": "spin–orbit splittings at the band edges", "method": {"name": "r²SCAN with spin–orbit coupling", "program": "dft", "known_error": "In our tests on 11 semiconductors with no atom heavier than tellurium, r²SCAN's split-off energies were typically 5% under the measured ones (in Carrier and Wei, arXiv:cond-mat/0403409), while its gaps are usually too narrow, and its spin splittings have had only one test against measurement (Sakano et al., arXiv:1205.3005)."}, "notes": ["The bands, and so the gap, were made self-consistent with spin–orbit coupling, with no atom moved.", "The remaining notes are on the crystal's structure and ground state.", "r²SCAN puts Cu's and Ag's filled d levels too high, so such a compound's gap is typically 0.6 to 1.1 eV too narrow, and can close."], "structure": {"cell": {"a": 7.543, "b": 6.405, "c": 6.17}, "sites": [["Cu", "4b", 0.2479, 0.1767, 0], ["Mg", "2a", 0, 0.3438, 0.4894], ["Si", "2a", 0, 0.6782, 0.9919], ["S", "2a", 0, 0.3589, 0.8887], ["S", "2a", 0, 0.6953, 0.3389], ["S", "4b", 0.2284, 0.8381, 0.8691]], "relaxed_in": "r²SCAN", "starting_structure": "a measured one from the Crystallography Open Database"}, "values": {"r²SCAN_gap_without_the_coupling_eV": 2.22, "r²SCAN_gap_with_the_coupling_eV": 2.21, "valence_top_at": "Γ", "conduction_bottom_at": "Γ", "valence_spin_splitting_meV": 2, "valence_spin_splitting_coefficient_α_eV_Å": 0.12, "conduction_spin_splitting_meV": 0, "conduction_spin_splitting_coefficient_α_eV_Å": "under 0.05"}, "measured": ["Measured: band gap 3.2 eV (powder, UV/Vis/NIR diffuse reflectance).", "Measured: band gap 3.2 eV (orthorhombic)."], "ground_state": {"method": "r²SCAN", "program": "dft", "energy_above_hull_meV_per_atom": 2, "magnetic_order": "none"}, "notes_on_the_results": {"notes": ["Without the coupling, neither edge is a threefold level that lies clear of the other bands, so no split-off energy is given.", "Spins at the valence edge: the band's two branches lie 2.1 meV apart. The edge lies 0.009 Å⁻¹ from Γ, where time reversal makes them meet, and under 1 meV higher than the band there. Near Γ they part by 2αk, with a linear coefficient α of 0.12 eV Å along [1 0 0] and next to nothing across it. The spins keep mostly to one axis, along [0 1 0]. Their component along it makes up 99% of their squared length, with each direction of k weighted by its splitting squared.", "Spins at the conduction edge: the band's two branches lie within 1 meV of each other. Near Γ they have no splitting that is linear in k, or one with a coefficient under 0.05 eV Å."]}, "run_times": {"this_property": ["r²SCAN+SOC single point with band energies (16 atoms, 36 k-points, with a search for the band edges): 6.9 min on 16 vCPUs (AMD EPYC)."]}}